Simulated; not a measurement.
{"formula": "TlAsS2", "space_group": "P2_1/c", "property": "orbital make-up of the electronic states", "method": {"name": "r²SCAN+rVV10, with Löwdin's projections of the states", "program": "our DFT code", "known_error": "In our tests on 61 crystals, our DFT code and VASP agreed within 0.05 eV on a centre and 1 point on a share nine times in ten, but another choice of orbitals often changes a share by 10 to 60% of itself, and typically moves a centre by 0.1 eV, or by 0.3 for an early metal's d and 0.7 for a metal's p."}, "notes": ["Our DFT code projects the states on free atoms' orbitals, made orthogonal by Löwdin's method, and our own script averages over energy, so counts and shares are approximate.", "A shell's centre is the mean energy of the middle 80% of its filled states, over all its element's atoms, and its marks are the means around their 10% and 90% points. Its count includes its share of the bonds, so a formally empty shell has one too.", "Energies are from the valence-band top, and states are counted down to −17 eV. A shell may have gaps between its marks, so its centre is a mean and needn't be a level. Weight in a distant band can pull a mark far out, and the centre too.", "The shares of the highest filled and the lowest empty state are means over any states that are degenerate with them. Those within 0.3 eV can differ, since a flatter band nearby can outweigh that state.", "The rest of the states lies in shells that aren't named, such as most elements' outer s, or in no orbital, as between the atoms.", "These states are calculated without spin–orbit coupling, which would split Tl 6p.", "The remaining notes are on the crystal's structure and ground state.", "The gap in r²SCAN+rVV10 is typically 20 to 30% too narrow, by our tests."], "caution": "The crystal's structure or ground state is in some doubt; see the notes after the results.", "values": {"filled_shells": {"Tl 6s": {"electrons_per_atom": 1.9, "centre_eV": -3.98, "lower_mark_eV": -5.9, "upper_mark_eV": -0.6}, "Tl 6p": {"electrons_per_atom": 1.0, "centre_eV": null, "lower_mark_eV": null, "upper_mark_eV": -0.7}, "As 4s": {"electrons_per_atom": 1.7, "centre_eV": -10.39, "lower_mark_eV": -15.1, "upper_mark_eV": -2.5}, "As 4p": {"electrons_per_atom": 2.7, "centre_eV": null, "lower_mark_eV": null, "upper_mark_eV": -1.5}, "S 3p": {"electrons_per_atom": 4.5, "centre_eV": -2.51, "lower_mark_eV": -6.3, "upper_mark_eV": -0.5}}, "shares_within_0.3_eV_of_the_valence_band_top_percent": {"S 3p": 68, "Tl 6s": 15, "As 4p": 5, "Tl 6p": 5, "As 4s": 5, "the rest": 2}, "shares_within_0.3_eV_of_the_conduction_band_bottom_percent": {"As 4p": 32, "Tl 6p": 24, "S 3p": 24, "As 4s": 6, "Tl 6s": 2, "the rest": 12}, "shares_of_the_highest_filled_state_percent": {"S 3p": 66, "Tl 6s": 18, "As 4s": 5, "Tl 6p": 5, "As 4p": 4, "the rest": 2}, "shares_of_the_lowest_empty_state_percent": {"As 4p": 30, "Tl 6p": 30, "S 3p": 22, "As 4s": 5, "Tl 6s": 2, "the rest": 10}}, "structure": {"cell": {"a": 6.097, "b": 11.36, "c": 12.3, "beta": 104.65}, "sites": [["Tl", "4e", 0.165, 0.1864, 0.0539], ["Tl", "4e", 0.2677, 0.5572, 0.8992], ["As", "4e", 0.2244, 0.6648, 0.1941], ["As", "4e", 0.4635, 0.0886, 0.8632], ["S", "4e", 0.1874, 0.5577, 0.6497], ["S", "4e", 0.2679, 0.0388, 0.681], ["S", "4e", 0.2788, 0.6851, 0.3754], ["S", "4e", 0.421, 0.2109, 0.3319]], "relaxed_in": "r²SCAN+rVV10", "starting_structure": "a measured one from the Crystallography Open Database"}, "ground_state": {"method": "r²SCAN+rVV10", "program": "our DFT code", "energy_above_hull_meV_per_atom": 0, "magnetic_order": "none"}, "notes_on_the_results": {"notes": ["Part of Tl 6p lies far down, among the s bands, which pull its lower mark down to −13.6 eV, and can pull its centre too, which comes out at −4.14 eV, so neither is given as a value.", "Part of As 4p lies far down, among the s bands, which pull its lower mark down to −12.2 eV, and can pull its centre too, which comes out at −4.53 eV, so neither is given as a value.", "The remaining notes are on the crystal's structure and ground state.", "Learned potentials relaxed some other structures of this formula and put them higher, and DFT didn't calculate them, so one may still be lower."]}, "run_times": {"this_property": ["Our DFT code, r²SCAN+rVV10 single point with density of states (32 atoms, 45 k-points, 250-point k-mesh for the density of states): 1.9 min on 16 vCPUs (AMD EPYC)."]}}